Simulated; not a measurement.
{"series": "Scattering at the faces of Ir (fcc), with three quarters of a further layer, on random sites", "what_changes": "the face", "about": "These values are gathered from the members' own records, and the series may have further members that aren't given here. A pair of members is compared in the methods that have both. The methods disagree on it if two put it in opposite orders, each by more than any stated margin, and it's otherwise too close to tell if one is within that margin. Signs are counted likewise. A percentage is null where the mean size is within the margin. Agreement between methods doesn't show that they're right.", "quantities": [{"quantity": "drift_lost", "methods_and_checks": ["Plane-wave PAW DFT in the DFT code gave the probabilities with which the face reflects each Bloch state at the Fermi level of a half-infinite crystal into each other one. Boltzmann's equation then gave what that costs a current along the face, with the crystal's own band velocities and one mean free path for all states. Nothing is fitted. Structures were relaxed in r²SCAN (with rVV10 under a sheet), in cells about 1 nm wide, but for steps and ordered layers. A learned potential first relaxed any defects and roughness, and annealed or melted any cover that was laid at random, which may have ordered. All methods share those structures. Faces and their endings were chosen by their geometry, and not by their energies. drift_lost is 0 for a face that keeps every electron's velocity along it, and 1 for a diffuse one, and it passes 1 where electrons are turned back. One minus it is the specularity that gives a thick film the same resistivity under Fuchs' boundary condition on this crystal's own Fermi surface. That isn't the one that the free-electron formula would fit, nor the share that keeps its wavevector. The added resistivity times the thickness is for one such face on a film that is much thicker than the mean free path, and doesn't depend on that path. Both are means over the current's directions in the face, unless one is named. A point defect's cross-section is the rise in drift_lost over the flat bare face's, times the area for each defect. The atoms are frozen. Left out are roughness on scales beyond the cell, any conduction by surface states or by a covering layer itself, collisions while an electron lingers at the face, and a thin film's own quantised bands. This method missed its lab check. The main method differed from 14 measured rises in resistivity of thin single-crystal films, of 6 elemental metals, by a factor of 1.8 on average (all too low), with a guessed roughness or cover and the other face diffuse. In the one magnet it was over fourfold too low. It differed from 12 measured effects of covering or roughening a face by a factor of 2.0 on average, and on differences between one metal's covers did hardly better than predicting none. Nearly all of those measurements are from one laboratory. No compound has a firm check. Earlier calculations of scattering at faces missed too. For adsorbates in eight small cells, a cutoff of 570 eV, a thicker slab and a denser self-consistent mesh each moved drift_lost by at most 1.5%, four times the summed k-points by at most 3% (but one bare face's by 7%), and a deeper and finer relaxation by at most 6%. Cells 1.5 times as wide moved it by at most 3% for four rough faces and by +13% for an oxidised one, and raised four lone adsorbates' cross-sections by 0 to 23%. A smearing of 0.2 eV can itself change a face's reflections. Quantum wave packets, in tight-binding models fitted to DFT, were run on wide unrelaxed films 4 to 10 nm thick, with a lifetime of 15 fs. Their rise over the bulk's resistivity was the following multiple of this model's for the same finite film: 1.07 to 1.4 for rough Cu(111) and Cu(100), 1.4 to 1.6 for rough Rh(111), 1.6 to 2.4 for rough Mo(100), 0.8 to 0.9 for flat Cu(111), 1.2 to 1.3 for flat Rh(111), and 1.6 to 1.9 for flat Mo(100). On flat Cu(100) they gave a rise of 2 to 4%, where this model gives under 0.5%."], "members": [{"member": "Ir(111)", "note": "A whole layer of the conductor is 2.22 Å thick.", "r²SCAN": 0.838, "PBEsol": 0.833, "LAK": 0.845, "PBEsol+SOC": 0.826}, {"member": "Ir(100)", "note": "A whole layer of the conductor is 1.92 Å thick.", "r²SCAN": 0.812, "PBEsol": 0.798, "LAK": 0.813, "PBEsol+SOC": 0.797}], "agreement": {"margin": 0.02, "all methods": {"on_each_member's_sign": {"agree": 2, "disagree": 0}, "on_each_pair's_order": {"agree": 1, "disagree": 0}}, "PBEsol against r²SCAN": {"on_each_member's_sign": {"agree": 2, "disagree": 0}, "on_each_pair's_order": {"agree": 1, "disagree": 0}, "mean_difference": -0.0095, "mean_absolute_difference_as_percent_of_the_mean_size": 1.2, "mean_absolute_difference_in_changes_between_members_as_percent_of_their_mean_size": 34.6}, "LAK against r²SCAN": {"on_each_member's_sign": {"agree": 2, "disagree": 0}, "on_each_pair's_order": {"agree": 1, "disagree": 0}, "mean_difference": 0.004, "mean_absolute_difference_as_percent_of_the_mean_size": 0.5, "mean_absolute_difference_in_changes_between_members_as_percent_of_their_mean_size": 23.1}, "PBEsol+SOC against r²SCAN": {"on_each_member's_sign": {"agree": 2, "disagree": 0}, "on_each_pair's_order": {"agree": 1, "disagree": 0}, "mean_difference": -0.0135, "mean_absolute_difference_as_percent_of_the_mean_size": 1.6, "mean_absolute_difference_in_changes_between_members_as_percent_of_their_mean_size": 11.5}}}, {"quantity": "one face's added resistivity times the film's thickness, in µΩ cm nm", "methods_and_checks": ["Plane-wave PAW DFT in the DFT code gave the probabilities with which the face reflects each Bloch state at the Fermi level of a half-infinite crystal into each other one. Boltzmann's equation then gave what that costs a current along the face, with the crystal's own band velocities and one mean free path for all states. Nothing is fitted. Structures were relaxed in r²SCAN (with rVV10 under a sheet), in cells about 1 nm wide, but for steps and ordered layers. A learned potential first relaxed any defects and roughness, and annealed or melted any cover that was laid at random, which may have ordered. All methods share those structures. Faces and their endings were chosen by their geometry, and not by their energies. drift_lost is 0 for a face that keeps every electron's velocity along it, and 1 for a diffuse one, and it passes 1 where electrons are turned back. One minus it is the specularity that gives a thick film the same resistivity under Fuchs' boundary condition on this crystal's own Fermi surface. That isn't the one that the free-electron formula would fit, nor the share that keeps its wavevector. The added resistivity times the thickness is for one such face on a film that is much thicker than the mean free path, and doesn't depend on that path. Both are means over the current's directions in the face, unless one is named. A point defect's cross-section is the rise in drift_lost over the flat bare face's, times the area for each defect. The atoms are frozen. Left out are roughness on scales beyond the cell, any conduction by surface states or by a covering layer itself, collisions while an electron lingers at the face, and a thin film's own quantised bands. This method missed its lab check. The main method differed from 14 measured rises in resistivity of thin single-crystal films, of 6 elemental metals, by a factor of 1.8 on average (all too low), with a guessed roughness or cover and the other face diffuse. In the one magnet it was over fourfold too low. It differed from 12 measured effects of covering or roughening a face by a factor of 2.0 on average, and on differences between one metal's covers did hardly better than predicting none. Nearly all of those measurements are from one laboratory. No compound has a firm check. Earlier calculations of scattering at faces missed too. For adsorbates in eight small cells, a cutoff of 570 eV, a thicker slab and a denser self-consistent mesh each moved drift_lost by at most 1.5%, four times the summed k-points by at most 3% (but one bare face's by 7%), and a deeper and finer relaxation by at most 6%. Cells 1.5 times as wide moved it by at most 3% for four rough faces and by +13% for an oxidised one, and raised four lone adsorbates' cross-sections by 0 to 23%. A smearing of 0.2 eV can itself change a face's reflections. Quantum wave packets, in tight-binding models fitted to DFT, were run on wide unrelaxed films 4 to 10 nm thick, with a lifetime of 15 fs. Their rise over the bulk's resistivity was the following multiple of this model's for the same finite film: 1.07 to 1.4 for rough Cu(111) and Cu(100), 1.4 to 1.6 for rough Rh(111), 1.6 to 2.4 for rough Mo(100), 0.8 to 0.9 for flat Cu(111), 1.2 to 1.3 for flat Rh(111), and 1.6 to 1.9 for flat Mo(100). On flat Cu(100) they gave a rise of 2 to 4%, where this model gives under 0.5%."], "members": [{"member": "Ir(111)", "note": "A whole layer of the conductor is 2.22 Å thick.", "r²SCAN": 4.91, "PBEsol": 4.89, "LAK": 5.0, "PBEsol+SOC": 5.15}, {"member": "Ir(100)", "note": "A whole layer of the conductor is 1.92 Å thick.", "r²SCAN": 6.02, "PBEsol": 5.86, "LAK": 6.1, "PBEsol+SOC": 6.12}], "agreement": {"margin": 0.3, "all methods": {"on_each_member's_sign": {"agree": 2, "disagree": 0}, "on_each_pair's_order": {"agree": 1, "disagree": 0}}, "PBEsol against r²SCAN": {"on_each_member's_sign": {"agree": 2, "disagree": 0}, "on_each_pair's_order": {"agree": 1, "disagree": 0}, "mean_difference": -0.09, "mean_absolute_difference_as_percent_of_the_mean_size": 1.6, "mean_absolute_difference_in_changes_between_members_as_percent_of_their_mean_size": 12.6}, "LAK against r²SCAN": {"on_each_member's_sign": {"agree": 2, "disagree": 0}, "on_each_pair's_order": {"agree": 1, "disagree": 0}, "mean_difference": 0.085, "mean_absolute_difference_as_percent_of_the_mean_size": 1.6, "mean_absolute_difference_in_changes_between_members_as_percent_of_their_mean_size": 0.9}, "PBEsol+SOC against r²SCAN": {"on_each_member's_sign": {"agree": 2, "disagree": 0}, "on_each_pair's_order": {"agree": 1, "disagree": 0}, "mean_difference": 0.17, "mean_absolute_difference_as_percent_of_the_mean_size": 3.1, "mean_absolute_difference_in_changes_between_members_as_percent_of_their_mean_size": 12.6}}}]}